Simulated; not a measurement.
{"formula": "Hg0.886Mg0.114Te", "space_group": "F-43m", "property": "random alloy", "of": {"alloy": "Hg1-xMgxTe", "x": 0.114}, "method": {"name": "r²SCAN+rVV10 on a special quasirandom cell of 70 atoms, at 0 K and without the entropy of mixing; the gap is HSE06's without spin–orbit coupling, self-consistent on one k-point, plus what a dense mesh adds in the end members, and with degenerate band edges averaged", "program": "The DFT code, and icet 4.0 for the arrangement", "known_error": "In our tests on 14 alloys of tetrahedral semiconductors, the gap (with spin–orbit coupling, where that was calculated) was on average 0.2 eV narrower than the measured one (mostly at low temperature); and six alloys' interaction parameters lay on average 0.03 eV from those fitted to phase diagrams, usually above."}, "notes": ["The gap with spin–orbit coupling is HSE06's, less the 0.25 eV that the coupling takes from the end members' gaps in r²SCAN+rVV10, in proportion.", "HgTe's gap counts as negative, since its bands are inverted.", "The cell holds only 4 Mg atoms, so it is a rough stand-in for a random alloy, above all for the bowing.", "The distances are means over each shared site's 4 nearest atoms.", "The formation energy is relative to solid Hg, hcp Mg and trigonal Te."], "values": {"band_gap_eV": 0.28, "band_gap_with_spin_orbit_eV": 0.03, "gap_type": "direct", "valence_top_at": "Γ", "conduction_bottom_at": "Γ", "bowing_at_this_x_eV": 0.18, "end_members_gaps_in_this_structure_eV": {"HgTe": -0.09, "MgTe": 3.33}, "mixing_energy_meV_per_atom": 5.2, "interaction_parameter_eV_per_shared_site": 0.103, "formation_energy_eV_per_atom": -0.255, "density_g_per_cm3": 7.4, "volume_Å3_per_atom": 34.58, "volume_above_vegards_law_percent": 0.0, "mean_nearest_neighbour_distances_Å": {"Hg–Te": 2.83, "Mg–Te": 2.79}}, "structure": {"cell": {"a": 6.516}, "sites": [[{"Hg": 0.886, "Mg": 0.114}, "4a", 0, 0, 0], ["Te", "4c", 0.25, 0.25, 0.25]], "relaxed_in": "r²SCAN+rVV10", "starting_structure": "one between the relaxed HgTe and MgTe, both begun in the structure of HgTe, which is a measured one from the Crystallography Open Database"}, "ground_state": {"method": "r²SCAN+rVV10", "program": "dft", "energy_above_hull_meV_per_atom": 5}, "notes_on_the_results": {"notes": ["The structure is the supercell's average, in HgTe's symmetry, and the atoms lie up to 0.05 Å from its sites. A learned potential took the relaxation's first steps, and DFT finished it."]}, "run_times": {"this_property": ["r²SCAN+rVV10 single point, 4 runs (2 atoms): from 4 s to 6 s (both of those: 9×9×9 k-mesh, spin-polarised, light settings) on 4 vCPUs (AMD EPYC), summing to 21 s.", "r²SCAN+rVV10 relaxation, 2 runs (2 atoms): 9 s (11×11×11 k-mesh, 5 steps) and 10 s (15×15×15 k-mesh, 2 steps) on 4 vCPUs (AMD EPYC).", "r²SCAN+rVV10 single point with band energies, 3 runs (2 atoms, 9×9×9 k-mesh): from 4 s (bands at 2 k-points) to 10 s (bands at 332 k-points) on 4 vCPUs (AMD EPYC), summing to 20 s.", "r²SCAN+rVV10 single point with density of states (2 atoms, 2,000 k-points): 6 s on 4 vCPUs (AMD EPYC).", "r²SCAN+rVV10+SOC single point with density of states (2 atoms, 2,000 k-points): 9 s on 16 vCPUs (AMD EPYC).", "r²SCAN+rVV10+SOC single point with band energies (2 atoms, 2,000 k-points, bands at 8 k-points): 12 s on 4 vCPUs (AMD EPYC).", "The learned potential PET-MAD, first guess at the structure, which DFT may not use (2 atoms): 10 s on 4 vCPUs (AMD EPYC).", "r²SCAN+rVV10 single point, 4 runs (2 atoms): from 4 s (8×8×8 k-mesh) to 10 s (280 k-points) on 4 vCPUs (AMD EPYC), summing to 28 s.", "r²SCAN+rVV10 relaxation (2 atoms, 5×5×5 k-mesh, 4 steps): 7 s on 4 vCPUs (AMD EPYC).", "r²SCAN+rVV10 relaxation (70 atoms, 2×2×2 k-mesh, 4 steps): 1.9 min on 16 vCPUs (AMD EPYC).", "r²SCAN+rVV10 single point with band energies, 4 runs (2 atoms): from 4 s to 5 s (both of those: 35 k-points, bands at 2 k-points) on 4 vCPUs (AMD EPYC), summing to 19 s.", "r²SCAN+rVV10 single point with band energies (70 atoms, 1 k-point, bands at 1 k-point): 27 s on 16 vCPUs (AMD EPYC).", "The learned potential PET-MAD, relaxations of the shaken end members, with the choice of their supercell (70 atoms): 57 s on 4 vCPUs (AMD EPYC).", "HSE06 single point with band energies, 4 runs (2 atoms, bands at 2 k-points): from 5 s (4×4×4 k-mesh) to 12 s (6×6×6 k-mesh) on 16 vCPUs (AMD EPYC), summing to 34 s.", "icet and the learned potential PET-MAD, search for a special quasirandom structure, and its relaxation to start DFT from (70 atoms): 39 s on 4 vCPUs (AMD EPYC).", "r²SCAN+rVV10+SOC single point with band energies, 2 runs (2 atoms, 35 k-points, bands at 2 k-points): 7 to 9 s each on 4 vCPUs (AMD EPYC).", "HSE06 single point with unfolded bands (70 atoms, 1 k-point, bands at 1 k-point): 20 min on 32 vCPUs (AMD EPYC).", "Together these used 12 vCPU-hours.", "Of these, the runs added for a random alloy's supercell (methods run: r²SCAN+rVV10, a learned potential, HSE06, r²SCAN+rVV10+SOC) used 12 vCPU-hours.", "A calculation may also rest on runs that weren't added for it.", "Its runs, timed or not, include those on its pure end members."]}}